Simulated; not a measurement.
{"step": "TiBr4* → TiBr3* + Br*", "covered_by": "Ti*, 24 in the cell, or 17.6 a nm²", "face": "C54-TiSi₂(111)", "about": "Part of a network of reactions for the thermal atomic layer deposition of TiSi2 on itself. The slab was cut from the crystal at rev-vdW-DF2's lattice (a = 4.805, b = 8.267, c = 8.541 Å), and is 6.9 Å thick, with its lowest 42% of atoms held and Si outermost. In rev-vdW-DF2 it had the lowest surface energy of 26 endings of 9 low-index faces that aren't polar, each in its smallest cell, at chemical potentials midway between those of the film's equilibria with its two neighbouring solids. In rev-vdW-DF2's tests of this slab with Cl, CO and an adatom, a finer k-mesh than the energies' moved an energy of adsorption by up to 0.01 eV (1.1%), a wider cell (where the site was the same) by 0.006 eV (0.5%), and more held layers by 0.04 eV (3.5%), where the percentages are of those energies' mean size. The film is taken to be this form of the crystal, though it may grow in another, or be amorphous.", "method": "Plane-wave PAW DFT in our DFT code. rev-vdW-DF2 made the structures and vibrations, from starts that learned potentials proposed, and r²SCAN+rVV10, optB88-vdW and RPBE are single points on those structures. optB88-vdW is close kin to rev-vdW-DF2, so their agreement shows little. RPBE has no dispersion, so it binds large fragments too weakly, to the slab and to each other. A star marks what is adsorbed. Energies are electronic, with no zero-point energy unless they say so. PET-MAD ran with D3 dispersion. The slab is Ti24Si48, with its lowest 30 atoms held, in a cell of 1.36 nm² by 25 Å, with a dipole correction. Its k-mesh is 2×2 shifted for structures and 3×3 for energies, which are extrapolated from a Gaussian smearing of 0.2 eV. Each energy had a search for lower electronic states. rev-vdW-DF2's also tested for a magnet, and the other methods have spin only where it found one. In a bond or a structure the slab's atoms are marked (s) and the layer's (l), and z is from the slab's highest atom under the layer alone. Atoms count as bonded within 1.22 times the sum of their covalent radii plus 0.1 Å, and hollows of different stacking aren't told apart. Wavenumbers are with the slab held still, so by the reduced mass the stretch of a bond to one of its atoms is too low, by up to about half where that atom is much the lighter. The layer is held still too, so the stretch of a heavy atom's bond to one of its light atoms can be several times too low. The layer serves as the surface. Its atoms stay near their places in the lowest arrangement found in which all touch the slab, and none of the slab's moves by over about 1.8 Å. Each energy is taken against that layer alone. Whatever the equation names is added to the whole layer. Whether such a layer would form, or last at a process's temperature, isn't tested here. Each reactant and product is at its lowest found, in a cell of its own with the whole layer.", "the_layer_alone_in_rev-vdW-DF2": {"copies_by_their_bonds": {"Ti to 2 Si": 6, "Ti to 1 Si": 6, "Ti to 4 Si and 2 Ti": 6, "Ti to 3 Si and 1 Ti": 6}, "contacts_of_bonding_length_between_copies": {"Ti–Ti": 78}, "it_rebuilds_the_face": "It moves atoms of the slab by up to about 0.9 Å."}, "search": "The learned potential PET-MAD began 18 scans and 40 guesses with the bonds half made, and refined the lowest. DFT tried 3 of its lowest paths, and a lower one may exist. Moves between sites are taken to be faster than the step.", "known_errors": ["Against 15 barriers of small molecules on Ru, Rh, Ir and NiAl, derived from measurements (three are those of functionals that match molecular beams, one of them RPBE), the mean absolute error was 0.41 eV (46% of the mean size) in rev-vdW-DF2, 0.50 (55%) in r²SCAN+rVV10, 0.35 (39%) in optB88-vdW and 0.16 (18%) in RPBE. On average rev-vdW-DF2 put the 7 from the gas 0.56 eV (77%) too low, the 5 splittings on the surface 0.29 eV (31%) too low and the 3 recombinations 0.28 eV (22%) too high. In rev-vdW-DF2, 29 differences between them of over 0.2 eV (0.87 on average) were 58% off, and 86% had the right sign. So rev-vdW-DF2 missed our pass mark (0.2 eV and 25%, with differences under 50% off and 85% right in sign). RPBE met it. Trends between faces are barely tested. No measured case had a halogen, a precursor or a large ligand, or was on Mo or a silicide.", "In all 26 whole reactions that were checked against tabulated enthalpies (of metal halides, carbonyls and RuO₄), all four methods put the way from the gaseous precursor to the film too far uphill, by a mean 1.6 to 1.9 eV a molecule (47% to 57% of the mean size). Their spread doesn't show this error, and how it's shared among the steps is unknown.", "That check is of clean faces. Among spectators only two values were checked, water's binding among O on Ru and CO's barrier to burning among O on Rh (with 0.44 of a layer, against the measured 0.5), and the mean absolute error was 0.18 eV (20% of the mean size) in rev-vdW-DF2, 0.33 (37%) in r²SCAN+rVV10, 0.18 (21%) in optB88-vdW and 0.27 (30%) in RPBE. These are too few for a pass.", "A lower arrangement may exist. A fragment that is no step's reactant has seldom had such a start.", "Of 161 random states and tops on covered faces, a search twice as long from another seed found one lower by over 0.1 eV for 29 (18%), by 1.12 eV at most, and only a higher one for 25. It found one for 1 of the 2 that had none.", "In 14 random cases with no spin in the narrower cells, VASP's r²SCAN+rVV10 gave the saddles' heights over their two ends within 0.008 eV of this program's on average (1.0% of their mean size), and 0.04 eV at worst."], "outcome": "The top is a saddle that was converged on DFT's forces, with a negative curvature along its mode. DFT relaxations from its two sides gave the structures before and after it. Those could stop at 0.05 eV/Å, so either may be a shelf and no true minimum.", "top_above_the_reactants_eV": {"covered": {"rev-vdW-DF2": 0.14, "r²SCAN+rVV10": 0.17, "optB88-vdW": 0.1, "RPBE": 0.01, "range": "0.16 eV, 152% of their mean size (0.07 eV without RPBE)"}}, "top_above_the_free_molecule_eV": {"covered": {"rev-vdW-DF2": -5.86, "r²SCAN+rVV10": -6.13, "optB88-vdW": -5.9, "RPBE": -4.16, "range": "1.97 eV, 36% of their mean size (0.27 eV without RPBE)", "signs": "agree"}, "clean": {"rev-vdW-DF2": -0.77, "r²SCAN+rVV10": -0.71, "optB88-vdW": -0.75, "RPBE": 0.68}}, "rise_of_the_top_from_the_clean_face_eV": {"rev-vdW-DF2": -5.09, "r²SCAN+rVV10": -5.42, "optB88-vdW": -5.15, "RPBE": -4.84, "range": "0.58 eV, 11% of their mean size (0.33 eV without RPBE)", "signs": "agree"}, "rates": {"about": "By transition-state theory, at kT/h over the highest in free energy of the top and the two sides, with no tunnelling, diffusion or count of equivalent paths. Where two fragments meet, a constant is per site, and is to be multiplied by both coverages. The adsorbate's atoms vibrate harmonically on a rigid slab, with imaginary modes and those under 50 cm⁻¹ raised to that, which understates the entropy of what is loosely bound. They leave out the layer's own vibrations and the entropy of its arrangements. The products apart have no energy here, so no rise to them is counted.", "°C": [200, 300, 400], "forward": {"rev-vdW-DF2_zero_point_change_to_the_top_eV": -0.01, "rev-vdW-DF2_prefactor_over_the_top_at_300_°C_per_s": "3.8e+12", "log10_rate_constant_per_s": {"rev-vdW-DF2": [11.2, 11.5, 11.6], "r²SCAN+rVV10": [10.9, 11.2, 11.4], "optB88-vdW": [11.6, 11.8, 11.9], "RPBE": [12.6, 12.6, 12.6], "range": [1.7, 1.4, 1.2], "range_without_RPBE": [0.7, 0.6, 0.5]}}, "from_the_gas": {"about": "Of an ideal gas that is trapped at every collision, and then either leaves or takes this step, on 15 sites a nm².", "collisions_per_site_and_s_at_10_Pa": [4200.0, 3800.0, 3500.0], "log10_chance_per_collision": {"rev-vdW-DF2": [0.0, 0.0, 0.0], "r²SCAN+rVV10": [0.0, 0.0, 0.0], "optB88-vdW": [0.0, 0.0, 0.0], "RPBE": [0.0, 0.0, 0.0], "range": [0.0, 0.0, 0.0], "range_without_RPBE": [0.0, 0.0, 0.0]}}}, "in_rev-vdW-DF2": {"apart": {"TiBr4*": "Ti to 6 Ti; Br to 2 Ti (×2); Br to 1 Ti; Br to 4 Ti"}, "along_the_path": {"before": {"eV_against_the_top_on_the_structures_mesh": -0.13, "parting_Ti1–Br5_Å": 2.8, "bonded": "Ti to 6 Ti; Br to 2 Ti (×2); Br to 1 Ti; Br to 4 Ti"}, "top": {"eV_against_the_top_on_the_structures_mesh": 0.0, "parting_Ti1–Br5_Å": 3.28, "bonded": "Ti to 6 Ti; Br to 2 Ti (×3); Br to 1 Ti"}, "after": {"eV_against_the_top_on_the_structures_mesh": -0.08, "parting_Ti1–Br5_Å": 4.15, "bonded": "Ti to 6 Ti; Br to 2 Ti (×3); Br to 1 Ti"}}, "at_the_top": {"bonds_to_the_slab_Å": {"Ti1–Ti(l)": [2.69, 2.86, 2.98, 3.0, 3.1, 3.31], "Br2–Ti(l)": [2.66, 2.69], "Br3–Ti(l)": [2.6, 2.65], "Br4–Ti(l)": [2.5], "Br5–Ti(l)": [2.68, 2.69]}, "own_bonds_Å": {"Ti1–Br2": 2.65, "Ti1–Br3": 2.65, "Ti1–Br4": 2.74}, "bader_charge_e": -2.03, "bader_charges_e": {"Ti1": 0.75, "Br2": -0.71, "Br3": -0.69, "Br4": -0.66, "Br5": -0.72}, "work_function_eV": {"the_layer_alone": 3.52, "with_it": 4.01}, "moment_of_the_cell_μB": {"the_layer_alone": 4.54, "with_it": 2.3}, "wavenumbers_cm-1": "37i 48 51 68 74 92 104 109 114 124 134 138 156 184 229", "structure_Å": "Ti1 0.00 0.00 3.31; Br2 1.57 1.92 4.25; Br3 -1.14 -2.22 4.20; Br4 -1.89 1.13 4.94; Br5 2.53 -1.90 4.14; Ti(l) 0.77 1.99 1.68; Ti(l) -2.19 -1.95 1.78; Ti(l) 0.68 -2.90 2.47; Ti(l) -2.69 1.10 2.57; Ti(l) -1.14 0.32 0.57; Ti(l) 1.61 -0.60 1.03; Ti(l) 3.33 1.04 2.47; Ti(l) 3.67 -2.01 1.72"}}, "doubts": ["Some of these results are doubtful; see the notes after them."], "notes_on_the_results": {"doubts": ["TiBr4* had the program's warning on its electronic state: changed order.", "On PET-MAD 86 of 112 starts of TiBr4* broke up, so it may split as it lands. Its state is only the lowest that stayed whole.", "The top has a moment in r²SCAN+rVV10 that differs from rev-vdW-DF2's by over 2 μB, so that energy may include the slab's own magnetism."]}, "run_times": ["a search for a fragment's layers with the learned potential PET-MAD (104 atoms): 3,936 s on 16 vCPUs (AMD EPYC).", "anneals by molecular dynamics, and relaxations with a learned potential, and not DFT (96 atoms): 111 s on one shared H100.", "relaxations with a learned potential, and not DFT (96 atoms): 1 s on one shared H100.", "rev-vdW-DF2 relaxation of a slab in our DFT code, 5 runs (96 atoms): 233 to 412 s each on 16 vCPUs (AMD EPYC, Intel Xeon).", "rev-vdW-DF2 single point on a slab in our DFT code, with a search for lower electronic states, 3 runs (96 atoms): 204 to 1,617 s each on 16 vCPUs (AMD EPYC, Intel Xeon).", "a search for a fragment's poses with the learned potential PET-MAD (101 atoms): 1,106 s on 16 vCPUs (Intel Xeon).", "a search for a step's saddles with the learned potential PET-MAD (101 atoms): 815 s on 16 vCPUs (AMD EPYC).", "rev-vdW-DF2 search for a saddle and its ends in our DFT code, with the learned potential PET-MAD choosing the steps (101 atoms): 2,545 s on 16 vCPUs (Intel Xeon).", "r²SCAN+rVV10 single point on a slab in our DFT code, with a search for lower electronic states (96 atoms): 794 s on 16 vCPUs (Intel Xeon).", "optB88-vdW single point on a slab in our DFT code, with a search for lower electronic states (96 atoms): 272 s on 16 vCPUs (AMD EPYC).", "RPBE single point on a slab in our DFT code, with a search for lower electronic states (96 atoms): 392 s on 16 vCPUs (Intel Xeon).", "rev-vdW-DF2 single point on a slab in our DFT code, with a search for lower electronic states (101 atoms): 501 s on 32 vCPUs (AMD EPYC).", "r²SCAN+rVV10 single point on a slab in our DFT code, with a search for lower electronic states (101 atoms): 489 s on 32 vCPUs (AMD EPYC).", "optB88-vdW single point on a slab in our DFT code, with a search for lower electronic states (101 atoms): 283 s on 32 vCPUs (AMD EPYC).", "RPBE single point on a slab in our DFT code, with a search for lower electronic states (101 atoms): 682 s on 32 vCPUs (Intel Xeon).", "rev-vdW-DF2 force constants of an adsorbate by finite differences in our DFT code (101 atoms): 1,028 s on 16 vCPUs (AMD EPYC)."]}